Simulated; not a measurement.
{"formula": "ScTiRu2", "space_group": "Fm-3m", "property": "surface energy and work function", "of": {"face": "(1 1 1)", "terminations": ["Ru, with Ti at 0.90 Å beneath it as cut", "Sc, with Ru at 0.90 Å beneath it as cut"]}, "method": {"name": "r²SCAN on a slab", "program": "dft", "known_error": "In our r²SCAN tests, work functions were 0.2 eV too low on average and up to 0.7 (37 faces of 16 crystals), and five elements' mean surface energies within 21% of measurement; compounds' are untested."}, "notes": ["The surface stress is rough: in our test on one face of a metal, it went from 0.8 to 1.9 N/m with the mesh and the thickness.", "The cut breaks 23.7 Sc–Ru (2.71 Å), 17.7 Ru–Ru (3.12 Å), 17.7 Sc–Ti (3.12 Å) and 11.8 Ti–Ru (2.71 Å) bonds per nm², for the two new faces together.", "The slab's two sides differ, so its energy and stress are their means, and any pair of numbers is in the order of the terminations.", "The slab is bare and stoichiometric. A learned potential (PET-OMat) chose its cut and starting positions, from which r²SCAN relaxed it, with its middle held. A reconstruction may have been missed, and no other thickness was tried."], "structure": {"cell": {"a": 6.248}, "sites": [["Sc", "4a", 0, 0, 0], ["Ti", "4b", 0.5, 0.5, 0.5], ["Ru", "8c", 0.25, 0.25, 0.25]], "relaxed_in": "r²SCAN", "starting_structure": "a calculated one from the Materials Project", "slab": {"atoms": 16, "thickness_A": 14.4, "surface_cell": {"a": 4.42, "b": 4.42, "gamma": 120.0}}}, "values": {"mean_surface_energy_J_per_m2": 2.58, "work_function_eV": [4.17, 2.95], "mean_tensile_surface_stress_averaged_over_directions_N_per_m": 3.2, "outer_atoms_move_out_from_slab_middle_A": [{"Ru": -0.21}, {"Sc": -0.01}]}, "ground_state": {"method": "r²SCAN", "program": "dft", "energy_above_hull_meV_per_atom": 23, "magnetic_order": "none"}, "notes_on_the_results": {"notes": ["Another cut of this face gives 2.57 J/m², as the mean of its two sides.", "Another cut of this face gives 2.65 J/m².", "The remaining notes are on the crystal's structure and ground state.", "The crystal lies 23 meV per atom above another structure of this formula, one from OQMD in space group P4/mmm."]}, "run_times": {"this_property": ["The learned potential PET-OMat, first guess at the structure, which DFT may not use (4 atoms): 11 s on 4 vCPUs (Intel Xeon).", "The learned potential PET-OMat, screening and relaxations of candidate slabs, 3 runs (at most 112 atoms): from 20 s (1 face) to 49 s (8 faces) on 16 vCPUs, summing to 91 s.", "r²SCAN relaxation in a fixed cell (28 atoms, 54 k-points, cell with vacuum, 5 steps): 97 s on 4 vCPUs (Intel Xeon 6975P-C).", "r²SCAN relaxation in a fixed cell, 5 runs (cell with vacuum): from 12 s (16 atoms, 81 k-points, 4 steps) to 84 s (32 atoms, 45 k-points, 7 steps) on 16 vCPUs (Intel Xeon), summing to 4.5 min.", "r²SCAN single point, 7 runs: from 36 s (4 atoms, 3,510 k-points) to 6.6 min (32 atoms, 104 k-points, cell with vacuum) on 4 vCPUs, summing to 13 min.", "r²SCAN single point, 4 runs (cell with vacuum): from 26 s (16 atoms, 169 k-points) to 57 s (32 atoms, 104 k-points) on 16 vCPUs, summing to 2.9 min.", "Together these used 3.3 vCPU-hours.", "These runs were for 6 cuts of its faces together."]}}